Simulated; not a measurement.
{"formula": "Na2B12H12", "space_group": "P2_1/c", "property": "elastic stiffness", "method": {"name": "r²SCAN, from the stresses under strains of about 1% with the atoms relaxed, at 0 K", "program": "dft", "known_error": "In our tests of r²SCAN on semiconductors and insulators without moments, the bulk modulus was typically 6% from the measured one (167 crystals), and the shear modulus 4%, mostly too high (57)."}, "notes": ["The constants are the independent ones, in Voigt's notation, with x along a and y in the plane of a and b.", "The first three moduli are a polycrystal's, as Hill's means of Reuss's and Voigt's bounds, and they give the sound speeds and the Debye temperature. The hydrostatic bulk modulus is a single crystal's, in the limit of zero pressure. The minimum conductivity is Cahill's estimate of what vibrations alone would carry in the same solid fully disordered, at high temperature, and isn't the crystal's.", "An elastically stable crystal can still have unstable vibrations.", "The remaining notes are on the crystal's structure and ground state.", "The gap in r²SCAN is typically 20 to 30% too narrow, by our tests."], "caution": "The crystal's structure or ground state is in some doubt; see the notes after the results.", "values": {"bulk_modulus_GPa": 13.8, "shear_modulus_GPa": 6.7, "young_modulus_GPa": 17.4, "poisson_ratio": 0.29, "elastically_stable": true, "elastic_constants_GPa": {"C11": 16.4, "C12": 7.9, "C13": 4.7, "C22": 27.3, "C23": 14.8, "C33": 37.8, "C44": 6.8, "C55": 4.3, "C66": 8.4, "C15": -1.1, "C25": 2.3, "C35": 4.8, "C46": -0.5}, "density_g_per_cm3": 1.22, "hydrostatic_bulk_modulus_GPa": 12.6, "bulk_modulus_bounds_GPa": [12.6, 15.1], "shear_modulus_bounds_GPa": [6.0, 7.5], "universal_anisotropy_index": 1.5, "bulk_over_shear_modulus": 2.06, "young_moduli_along_x_y_z_GPa": [13.2, 18.9, 26.4], "linear_compressibilities_along_x_y_z_per_TPa": [48.1, 15.0, 16.4], "longitudinal_sound_speed_km_per_s": 4.33, "transverse_sound_speed_km_per_s": 2.35, "mean_sound_speed_km_per_s": 2.62, "debye_temperature_K": 364, "minimum_lattice_thermal_conductivity_W_per_m_K": 1.1}, "structure": {"cell": {"a": 7.05, "b": 10.478, "c": 9.389, "beta": 132.5}, "sites": [["Na", "4e", 0.1167, 0.1852, 0.4761], ["B", "4e", 0.2098, 0.0278, 0.7799], ["B", "4e", 0.2716, 0.0604, 0.9928], ["B", "4e", 0.2606, 0.6001, 0.4265], ["B", "4e", 0.4196, 0.1546, 0.933], ["B", "4e", 0.4005, 0.6051, 0.3249], ["B", "4e", 0.5012, 0.5515, 0.6712], ["H", "4e", 0.0008, 0.0478, 0.6244], ["H", "4e", 0.1071, 0.0993, 0.9871], ["H", "4e", 0.0906, 0.671, 0.3737], ["H", "4e", 0.3649, 0.2357, 0.3852], ["H", "4e", 0.3319, 0.6793, 0.2011], ["H", "4e", 0.4959, 0.5861, 0.79]], "relaxed_in": "r²SCAN", "starting_structure": "a measured one from the Crystallography Open Database"}, "ground_state": {"method": "r²SCAN", "program": "dft", "energy_above_hull_meV_per_atom": 0, "magnetic_order": "none"}, "notes_on_the_results": {"notes": ["The remaining notes are on the crystal's structure and ground state.", "Learned potentials relaxed some other structures of this formula and put them higher, and DFT didn't calculate them, so one may still be lower."]}, "run_times": {"this_property": ["r²SCAN relaxation in a fixed cell for the elastic constants, 9 runs (52 atoms, 36 k-points): from 10 s (1 step) to 28 s (5 steps) on 16 vCPUs (AMD EPYC), summing to 3.1 min."]}}